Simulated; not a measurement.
{"formula": "BeGeAs2", "space_group": "I-42d", "property": "point defect", "of": {"defect": "interstitial H"}, "method": {"name": "HSE06 supercell at one k-point, with the atoms held where r²SCAN left them after a search in PBEsol, and corrected for its size", "program": "VASP 6.6.1, with our DFT code for the band gap and the permittivities, our DFT code for the step to the valence-band top, and pydefect 0.10.1 for the correction", "known_error": "Hydrogen's levels were 0.09 eV from measured ones on average in eight semiconductors. Any check of this hybrid's levels against measurement, here or in the notes, used r²SCAN's step from the supercell's highest filled level to the valence-band top. None was repeated with the hybrid's own step, which is used here. That step is calculated in our DFT code, and is taken to be the same in VASP."}, "notes": ["Charges from +1 to −1 were calculated, in a supercell of 48 atoms whose images lie 10.1 Å apart. There, at one mean-value k-point, away from Γ, VASP relaxed ten defect structures with PBEsol, and then, with r²SCAN, the best at each charge that the defect held. A relaxation stops, often at its first step in the second functional, once it is predicted to gain under 4 meV more in the first or 8 meV in the second, and that gain is counted. One that runs out of steps may have up to 50 meV left. The size correction (after Kumagai and Oba) uses a static permittivity of 12.1 to 12.3 by axis.", "Only its likeliest places were calculated, so a lower one may have been missed. Only the nearest neighbours are listed, so longer bonds may be left out."], "values": {"host_band_gap_eV": 1.3, "stable_charges": [1, -1], "transition_levels": [{"charges": "+1/-1", "above_valence_band_eV": 0.9, "below_conduction_band_eV": 0.4}]}, "structure": {"cell": {"a": 5.4, "c": 10.849}, "sites": [["Be", "4a", 0, 0, 0], ["Ge", "4b", 0, 0, 0.5], ["As", "8d", 0.2217, 0.25, 0.125]], "relaxed_in": "r²SCAN", "starting_structure": "a calculated one from the Materials Project"}, "ground_state": {"method": "r²SCAN", "program": "our DFT code", "energy_above_hull_meV_per_atom": 0, "magnetic_order": "none"}, "notes_on_the_results": {"notes": ["VASP then ran HSE06 on three of the defect's structures and on the perfect cell, with the atoms held. Those are the states that were stable in r²SCAN or might become so, and the hybrid hasn't tested any other charge. The valence-band top is the perfect cell's highest level, moved by HSE06's own step from its k-point to the true top, and the gap of 1.3 eV is HSE06's by our DFT code. The step from the perfect cell's highest filled level to the valence-band top is 0.67 eV, by two HSE06 runs in our DFT code on r²SCAN's structures: the perfect supercell at its one k-point, and the crystal's own cell on a k-mesh. Having only one k-point shifts that level, usually downwards through the exact exchange, and counting the step from it cancels that error.", "As the Fermi level rises through the gap, the defect's charge goes from +1 to −1. (+1/−1) lies 0.90 eV above the valence-band top and 0.40 eV below the conduction-band bottom. It takes more than one electron at once (negative U), and there the charge 0 lies 0.36 eV higher by a hydrogen-like estimate.", "Counting from the valence-band top, the study from r²SCAN's energies, in the same gap, has (+1/−1) at 0.87 eV.", "At a charge of +1, it has 1 As at 1.54 Å and 1 Be at 1.63 Å. At a charge of −1, it has 1 As at 1.59 Å.", "The remaining notes are on the crystal's structure and ground state.", "At its size, the gap in r²SCAN is typically 20 to 40% too narrow, by our tests, and can be under half the real one."]}, "run_times": {"this_property": ["Our DFT code, r²SCAN single point (8 atoms, 75 k-points): 8 s on 4 vCPUs (AMD EPYC).", "Our DFT code, HSE06 single point with band energies (8 atoms, 5×5×5 k-mesh, bands at 4 k-points): 63 s on 16 vCPUs (AMD EPYC).", "Our DFT code, r²SCAN single point with band energies (8 atoms, 147 k-points, bands at 4 k-points): 8 s on 4 vCPUs (AMD EPYC).", "Our DFT code, r²SCAN DFPT Γ-point phonons, permittivity and Born charges with their ground state (8 atoms, 147 k-points, 8×8×8 k-mesh for the density and further k-points of its own for the field's response): 3.5 min on 4 vCPUs (Intel Xeon 6975P-C).", "pydefect, finite-size charge corrections, 12 runs: 2 to 3 s each on 4 vCPUs (Intel Xeon), summing to 26 s.", "Our DFT code, HSE06 single point of the perfect supercell for the step to the valence-band top (48 atoms, 1 k-point): 16 s on 16 vCPUs (Intel Xeon).", "Our DFT code, HSE06 single point with band edges for the step to the valence-band top (8 atoms, 125 k-points): 17 s on 16 vCPUs (Intel Xeon).", "Its runs, timed or not, include those on the perfect crystal, and the semilocal search for the defect's structures."]}}